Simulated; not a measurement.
{"formula": "Ag3Sc3NpS8", "space_group": "R-3m", "property": "relaxed structure and formation energy", "method": {"name": "r²SCAN", "program": "dft", "known_error": "On compounds of Pa to Cm in our tests, with or without rVV10, it missed over 50 measured formation enthalpies by 0.07 to 0.08 eV per atom and 147 volumes by 2.2% on average."}, "notes": ["A learned potential took the relaxation's first steps, and DFT finished it. No distortion of lower symmetry was looked for, except any that an order of spins or orbitals brings, so the crystal may be unstable against one.", "The values with spin–orbit coupling rest on a further run, with no atom moved and the spins started along c. All the others leave it out. With Pa to Cm we haven't tested the coupling's effect on the formation energy against measurement, and it can differ much between functionals and between programs.", "The hull is built from a list of measured and predicted phases of these elements, in the same method. Most of those were relaxed by a learned potential and then loosely by DFT, which in a few left the potential's cell as it was.", "In our tests the cohesive energies of 22 transition metals missed by 0.4 eV per atom on average, and a compound carries its elements' errors in proportion.", "In our tests the cohesive energies of Th to Cm missed by up to 1 eV per atom.", "A label such as S1 counts that element's sites, in the structure's order.", "Our list of phases has no other structure of this formula, so none was compared.", "A partly filled 5f shell has several states in r²SCAN, and a calculation can end in one that is up to 0.1 eV per atom above the lowest, with another gap and another ranking of the magnetic orders.", "The moments on neptunium are the spins alone, without the orbital moment, which opposes the spin and is usually as large or larger. The real moments on neptunium, and their order, may be quite different, or they may vanish.", "Neptunium has no stable isotope, so this crystal is radioactive.", "Whether the band gap is direct is left open, since the calculated cell, of 30 atoms, is nearly 2 copies of a smaller one, whose bands it folds together. r²SCAN puts the filled 5f levels of neptunium too high and the empty ones too low, so the real gap may be much wider than r²SCAN's.", "r²SCAN can choose the wrong magnetic order, or give one to a crystal that really has none."], "caution": "Some of these results are doubtful; see the notes after them.", "values": {"formation_energy_eV_per_atom": -1.486, "energy_above_hull_meV_per_atom": 34, "cohesive_energy_eV_per_atom": 4.73, "band_gap_eV": 0.98, "density_g_per_cm3": 5.05, "volume_Å3_per_atom": 20.86, "magnetic_order": "ferromagnetic", "kind_of_order_is_decided_in_this_method": false, "net_moment_μB_per_formula_unit": 3.0, "formation_energy_with_spin_orbit_eV_per_atom": -1.482, "dimensions_of_bonding": 3, "is_polar": false, "nearest_neighbours_Å": {"Sc–S": 2.6, "Np–S": 2.69, "Ag–S": 2.77}, "neighbours": {"Ag": "6 S (2 at 2.77 and 4 at 2.79 Å) [AgS₆ octahedron, angles 87 to 93°]", "Sc": "6 S (4 at 2.60 and 2 at 2.62 Å) [ScS₆ octahedron, angles 86 to 94°]", "Np": "6 S at 2.69 Å [NpS₆ octahedron, angles 85 to 95°]", "S1": "3 Sc at 2.62 Å and 3 Ag at 2.77 Å", "S2": "2 Sc at 2.60 Å, 1 Np at 2.69 Å and 2 Ag at 2.79 Å"}, "shortest_distances_of_other_pairs_Å": {"Ag–Sc": 3.8, "Ag–Np": 3.8, "Ag–Ag": 3.82, "Sc–Sc": 3.82, "Sc–Np": 3.82}, "lowest_mixture_of_other_formulas": [{"formula": "AgScS2", "space_group": "R3m", "share_of_atoms": 0.8, "formation_energy_eV_per_atom": -1.428, "structure_is_from": "the Materials Project"}, {"formula": "Np3S5", "space_group": "Pnma", "share_of_atoms": 0.133, "formation_energy_eV_per_atom": -2.105, "structure_is_from": "the Materials Project"}, {"formula": "NpS3", "space_group": "P2_1/m", "share_of_atoms": 0.067, "formation_energy_eV_per_atom": -1.451, "structure_is_by_analogy": true}], "energy_above_that_mixture_meV_per_atom": 34}, "structure": {"cell": {"a": 7.647, "c": 18.536}, "sites": [["Ag", "9d", 0.5, 0, 0.5], ["Sc", "9e", 0.5, 0, 0], ["Np", "3a", 0, 0, 0], ["S", "6c", 0, 0, 0.2572], ["S", "18h", 0.1611, 0.8389, 0.5898]], "relaxed_in": "r²SCAN", "before_relaxation": {"source": "a calculated one from the Alexandria database", "space_group": "R-3m", "cell": {"a": 7.651, "c": 18.592}, "sites": [["Ag", "9d", 0.5, 0, 0.5], ["Sc", "9e", 0.5, 0, 0], ["Np", "3a", 0, 0, 0], ["S", "6c", 0, 0, 0.2572], ["S", "18h", 0.1616, 0.8384, 0.5902]]}}, "notes_on_the_results": {"notes": ["Opposed spins lay about as low or lower in the rougher runs, and that order may not have been relaxed in the structure by which parallel spins then gained, so the kind of order isn't decided.", "Through its 6 S, Ag shares edges with 4 Ag, 4 Sc and 2 Np, and corners with 6 Sc. Through its 6 S, Sc shares edges with 4 Ag, 4 Sc and 2 Np, and corners with 6 Ag. Through its 6 S, Np shares edges with 6 Ag and 6 Sc.", "The formation energy is relative to fcc Ag, hcp Sc (ferromagnetic in r²SCAN, unlike the real metal; the moments lower that metal by about 40 meV per Sc atom), α-Np and orthorhombic S₈.", "Its bands have no values with spin–orbit coupling, which may change them markedly. The further runs for the coupling were in a smaller cell, of 15 atoms, in which the one without the coupling has nearly the same energy per atom as the larger cell.", "The bands are those of the cell of 30 atoms that gives the energy. It is made of copies or near copies of a smaller one, of 15 atoms, but a fresh run in that ended 9.0 meV per atom higher, with a gap of 0.82 eV on its own k-mesh. Such a difference can come from another state of the electrons, from a slight distortion that is lost, or from the k-mesh.", "A further start on the same structure and k-points, with the DFT code's light search for a lower state, ended at the same energy. That search tries few states, and is no full test of this one's stability, so there may be a lower one, with other bands."]}, "run_times": {"relaxation_and_ground_state": ["The learned potential PET-OMat, first guess at the structure, which DFT may not use (15 atoms): 11 s on 4 vCPUs (AMD EPYC).", "r²SCAN single point, 3 runs (15 atoms): from 46 s (175 k-points, light settings) to 2.5 min (128 k-points, spin-polarised) on 4 vCPUs (Intel Xeon), summing to 4.6 min.", "r²SCAN single point, 11 runs (spin-polarised): from 20 s (15 atoms, 196 k-points, light settings) to 13 min (30 atoms, 64 k-points) on 16 vCPUs (Intel Xeon), summing to 40 min.", "r²SCAN relaxation, 5 runs (spin-polarised): from 45 s (15 atoms, 4×4×4 k-mesh, 6 steps) to 6.5 min (30 atoms, 32 k-points, 5 steps) on 16 vCPUs (Intel Xeon), summing to 17 min.", "r²SCAN single point with band energies, 2 runs (spin-polarised): 2.4 min (15 atoms, 48 k-points, bands at 16 k-points) and 20 min (30 atoms, 64 k-points, bands at 77 k-points) on 16 vCPUs (Intel Xeon).", "r²SCAN single point with band energies (30 atoms, 64 k-points, bands at 18 k-points, spin-polarised): 24 min on 4 vCPUs (Intel Xeon).", "r²SCAN+SOC single point with band energies, 2 runs (15 atoms, 48 k-points): 20 min (bands at 16 k-points) and 40 min (with a search for the band edges over many further k-points) on 16 vCPUs (Intel Xeon).", "r²SCAN single point with a light search for a lower state (30 atoms, 64 k-points, spin-polarised): 6.9 min on 16 vCPUs (Intel Xeon).", "Together these used 41 vCPU-hours."]}}